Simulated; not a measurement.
{"formula": "TaFe2B2", "space_group": "I4/mmm", "property": "electric field gradients and quadrupole couplings", "method": {"name": "r²SCAN", "program": "dft", "known_error": "In our tests on 74 crystals, none a known magnet or with a U, 83 quadrupole couplings lay typically 10% from the measured ones, but small ones can be far off, and in four salts with nearly degenerate d orbitals Fe's Mössbauer splittings were mostly 1.6 to 3 times too large."}, "notes": ["The gradients are for atoms at rest. Vzz is the tensor's principal value of largest size. A coupling is the size of eQVzz/h, for the isotope's tabulated quadrupole moment Q (Stone, IAEA, INDC(NDS)-0833, 2021).", "Spin–orbit coupling is left out, which can move the gradients at and beside Ta. In our tests it moved some heavy elements' by next to nothing, and Bi's in Bi₂Se₃ by over half.", "The gradients are those of the magnetic state, whose order, uneven filling of the orbitals or slight distortion can give a site a gradient or an asymmetry that the structure's symmetry forbids. Where it makes a site's atoms differ, the largest is given. An NQR line leaves out the hyperfine field of that order, which would split it.", "The remaining notes are on the crystal's structure and ground state.", "r²SCAN puts the magnetic metals Cr, Fe and Co too low in energy beside many of their compounds, so one that has been made can seem unstable, most of all where that element is among its competing phases.", "r²SCAN can give a metal moments that are too large, or that the real one lacks, and can choose the wrong order."], "caution": "Some of these results are doubtful; see the notes after them.", "values": {"sites": {"Ta": {"Vzz_1e21_V_per_m2": -11.2, "asymmetry": 0.0, "isotope": "181Ta", "quadrupole_coupling_size_MHz": 860, "highest_NQR_line_MHz": 184}, "Fe": {"Vzz_1e21_V_per_m2": 0.84, "asymmetry": 0.0}, "B": {"Vzz_1e21_V_per_m2": -0.3, "asymmetry": 0.0, "Vzz_axis": "along c (towards a neighbouring B)", "isotope": "11B", "quadrupole_coupling_size_MHz": 0.291, "highest_NQR_line_MHz": 0.145}}}, "structure": {"cell": {"a": 3.296, "c": 9.189}, "sites": [["Ta", "2a", 0, 0, 0], ["Fe", "4d", 0, 0.5, 0.25], ["B", "4e", 0, 0, 0.4054]], "relaxed_in": "r²SCAN", "starting_structure": "a calculated one from the Alexandria database"}, "ground_state": {"method": "r²SCAN", "program": "dft", "energy_above_hull_meV_per_atom": 55, "magnetic_order": "ferromagnetic", "kind_of_order_is_decided_in_this_method": false}, "notes_on_the_results": {"notes": ["By Löwdin's projections, B's p orbital along the axis of Vzz holds 0.96 electrons, and the two across it 0.96 each on average. These counts move charge from anions to cations, so they compare only between sites with like neighbours, and to about 0.03 electron. In our tests an imbalance of under 0.2 electron followed the gradient poorly.", "At Ta and Fe, a coarser mesh of k-points may change the gradient by up to a quarter, or by 0.04 × 10²¹ V/m² where it is small.", "The remaining notes are on the crystal's structure and ground state.", "The magnetic order is undecided, since the lowest states are too close to rank with confidence."]}, "run_times": {"this_property": ["r²SCAN single point with electric field gradients (5 atoms, 7,776 k-points, spin-polarised): 30 s on 16 vCPUs (AMD EPYC).", "r²SCAN single point with electric field gradients (5 atoms, 4,000 k-points, spin-polarised): 69 s on 4 vCPUs (AMD EPYC).", "r²SCAN single point (5 atoms, 1,728 k-points, spin-polarised): 39 s on 4 vCPUs (AMD EPYC).", "Together these used 15 vCPU-minutes."]}}